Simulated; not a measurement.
{"formula": "Zr4RuIr3", "space_group": "I4/mmm", "property": "relaxed structure and formation energy", "method": {"name": "r²SCAN", "program": "dft", "known_error": "On alloys and other crystals with few anions or none in our tests, it missed measured formation enthalpies by 0.05 eV per atom and volumes by 1.5% on average. Its competing phases and elements may have used any of our builds. Put on one zero, their energies agreed within 0.13 meV per atom in nine of ten, but about one magnetic run in fifty ended in another state."}, "notes": ["A learned potential took the relaxation's first steps, and DFT finished it. No distortion of lower symmetry was looked for, except any that an order of spins or orbitals brings, so the crystal may be unstable against one.", "The values with spin–orbit coupling rest on a further run, with no atom moved. All the others leave it out.", "The hull is built from a list of measured and predicted phases of these elements, in the same method. Most of those were relaxed by a learned potential and then loosely by DFT, which in a few left the potential's cell as it was.", "In our tests the cohesive energies of 22 transition metals missed by 0.4 eV per atom on average, and a compound carries its elements' errors in proportion.", "The states at the Fermi level are averaged over about 0.1 eV.", "A label such as Ir1 counts that element's sites, in the structure's order.", "The formation energy is relative to ω-Zr (lower in r²SCAN than its usual form), hcp Ru and fcc Ir.", "Our list of phases has no other structure of this formula, so none was compared."], "values": {"formation_energy_eV_per_atom": -0.828, "energy_above_hull_meV_per_atom": 82, "cohesive_energy_eV_per_atom": 7.13, "band_gap_eV": 0.0, "states_at_fermi_level_per_eV_per_atom": 0.59, "unenhanced_sommerfeld_coefficient_mJ_per_K2_per_mol_of_atoms": 1.39, "density_g_per_cm3": 12.15, "volume_Å3_per_atom": 17.82, "magnetic_order": "none", "formation_energy_with_spin_orbit_eV_per_atom": -0.822, "band_gap_with_spin_orbit_eV": 0.0, "states_at_fermi_level_with_spin_orbit_per_eV_per_atom": 0.57, "dimensions_of_bonding": 3, "is_polar": false, "nearest_neighbours_Å": {"Zr–Ir": 2.74, "Zr–Ru": 2.85}, "neighbours": {"Zr": "6 Ir (2 at 2.74, 2 at 2.85 and 2 at 2.98 Å), 2 Ru at 2.85 Å and 6 Zr (4 at 3.22, 1 at 3.42 and 1 at 3.46 Å)", "Ru": "8 Zr at 2.85 Å and 6 Ir (4 at 3.22 and 2 at 3.24 Å)", "Ir1": "8 Zr at 2.85 Å and 4 Ru at 3.22 Å", "Ir2": "8 Zr (4 at 2.74 and 4 at 2.98 Å), 1 Ru at 3.24 Å and 4 Ir at 3.24 Å"}, "lowest_mixture_of_other_formulas": [{"formula": "ZrIr", "space_group": "Cmcm", "share_of_atoms": 0.75, "formation_energy_eV_per_atom": -0.972, "structure_is_from": "the Materials Project"}, {"formula": "ZrRu", "space_group": "Pm-3m", "share_of_atoms": 0.25, "formation_energy_eV_per_atom": -0.72, "structure_is_from": "the Materials Project"}], "energy_above_that_mixture_meV_per_atom": 82}, "structure": {"cell": {"a": 4.551, "c": 13.764}, "sites": [["Zr", "8g", 0, 0.5, 0.1244], ["Ru", "2a", 0, 0, 0], ["Ir", "2b", 0, 0, 0.5], ["Ir", "4e", 0, 0, 0.2353]], "relaxed_in": "r²SCAN", "before_relaxation": {"source": "a calculated one from the Alexandria database", "space_group": "I4/mmm", "cell": {"a": 4.573, "c": 13.809}, "sites": [["Zr", "8g", 0, 0.5, 0.1244], ["Ru", "2a", 0, 0, 0], ["Ir", "2b", 0, 0, 0.5], ["Ir", "4e", 0, 0, 0.2399]]}}, "notes_on_the_results": {"notes": ["No lower state came from starting with parallel or opposed spins."]}, "run_times": {"relaxation_and_ground_state": ["The learned potential PET-MAD, first guess at the structure, which DFT may not use (8 atoms): 15 s on 4 vCPUs (AMD EPYC).", "r²SCAN single point, 9 runs: from 8 s (8 atoms, 256 k-points, light settings) to 35 s (16 atoms, 128 k-points, spin-polarised, light settings) on 4 vCPUs (Intel Xeon), summing to 2.6 min.", "r²SCAN single point, 2 runs (16 atoms, spin-polarised, light settings): 12 s (128 k-points) and 30 s (144 k-points) on 16 vCPUs (Intel Xeon).", "r²SCAN relaxation (8 atoms, 256 k-points, 5 steps): 21 s on 4 vCPUs (Intel Xeon).", "r²SCAN single point with band energies (8 atoms, 288 k-points, bands at 153 k-points): 24 s on 4 vCPUs (Intel Xeon).", "r²SCAN single point with density of states (8 atoms, 147 k-points, 1,176-point k-mesh for the density of states): 21 s on 4 vCPUs (Intel Xeon).", "r²SCAN+SOC single point with density of states (8 atoms, 147 k-points, 1,176-point k-mesh for the density of states): 25 s on 16 vCPUs (Intel Xeon).", "Together these used 34 vCPU-minutes."]}}